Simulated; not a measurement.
{"formula": "ZnIn6Sb2", "space_group": "P-62m", "property": "plasma frequency and Fermi velocity", "method": {"name": "r²SCAN+rVV10", "program": "The DFT code and BoltzTraP2 26.3.1", "known_error": "In our tests on 28 metals, its plasma frequencies missed the measured ones by 13% in the median and were mostly too high, most of all in the magnets Fe and FeSn, at 1.7 and 2.6 times the measured."}, "notes": ["BoltzTraP2 interpolated the bands from 528 irreducible k-points. The sums over the Fermi surface are at 300 K, without spin–orbit coupling. The plasma frequency is Drude's, unscreened. All electrons are taken to have one mean free path λ, which isn't calculated. Correlations that make electrons heavier are left out."], "structure": {"cell": {"a": 7.851, "c": 4.39}, "sites": [["Zn", "1a", 0, 0, 0], ["In", "3f", 0.3866, 0, 0], ["In", "3g", 0.7583, 0, 0.5], ["Sb", "2d", "1/3", "2/3", 0.5]], "relaxed_in": "r²SCAN+rVV10", "starting_structure": "a calculated one from the Alexandria database"}, "values": {"plasma_frequency_eV": 5.26, "rms_fermi_velocity_1e5_m_per_s": 7.56, "resistivity_times_mean_free_path_1e-16_ohm_m2": 14.4, "lowest_plasma_frequency_eV": 4.92, "highest_plasma_frequency_eV": 5.42, "resistivity_times_mean_free_path_along_best_axis_1e-16_ohm_m2": 13.6, "resistivity_times_mean_free_path_along_worst_axis_1e-16_ohm_m2": 16.2}, "ground_state": {"method": "r²SCAN+rVV10", "program": "dft", "energy_above_hull_meV_per_atom": 124, "magnetic_order": "none"}, "notes_on_the_results": {"notes": ["The plasma frequency is 5.42 eV in the ab plane and 4.92 along c, with a root mean square of 5.26. On their own k-mesh, these sums have 0.48 states per eV and atom at the Fermi level.", "The resistivity times λ is 13.6 × 10⁻¹⁶ Ω m² in the ab plane and 16.2 along c, with a harmonic mean of 14.4."]}, "run_times": {"this_property": ["r²SCAN+rVV10 single point with band energies (9 atoms, 225 k-points, bands at 42 k-points): 30 s on 4 vCPUs (Intel Xeon).", "r²SCAN+rVV10 single point with band energies, 6 runs (9 atoms, 225 k-points): from 12 s (bands at 209 k-points) to 41 s (bands at 320 k-points) on 16 vCPUs, summing to 2.5 min.", "BoltzTraP2, band interpolation and Boltzmann transport, 4 runs (9 atoms, 7 bands): from 11 s (42 irreducible k-points) to 23 s (528 irreducible k-points) on 4 vCPUs (AMD EPYC), summing to 67 s.", "Together these used 46 vCPU-minutes."]}}